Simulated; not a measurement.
{"formula": "SrMgPdZn", "space_group": "R3m", "property": "electric field gradients and quadrupole couplings", "method": {"name": "r²SCAN", "program": "our DFT code", "known_error": "In our tests on 74 crystals, 83 quadrupole couplings of various elements lay typically 10% from the measured ones, and within 25% four times in five, though small ones can be far off."}, "notes": ["The gradients are for atoms at rest. Vzz is the tensor's principal value of largest size. A coupling is the size of eQVzz/h, for the isotope's tabulated quadrupole moment Q (Stone, IAEA, INDC(NDS)-0833, 2021).", "The gradient at Pd is what is left of large parts that cancel. In our repeats of gradients over 0.3 × 10²¹ V/m² that passed our other checks, our DFT code's and VASP's sizes differed by over a quarter at 3 of 36 sites of Pd and 12 of 55 of Pt."], "caution": "Some of these results are doubtful; see the notes after them.", "values": {"sites": {"Sr": {"Vzz_1e21_V_per_m2": -6.38, "asymmetry": 0.0, "isotope": "87Sr", "quadrupole_coupling_size_MHz": 47.1, "highest_NQR_line_MHz": 7.85}, "Mg": {"Vzz_1e21_V_per_m2": 2.78, "asymmetry": 0.0, "isotope": "25Mg", "quadrupole_coupling_size_MHz": 13.4, "highest_NQR_line_MHz": 4.01}, "Pd": {"Vzz_1e21_V_per_m2": 6.38, "asymmetry": 0.0, "isotope": "105Pd", "quadrupole_coupling_size_MHz": 102, "highest_NQR_line_MHz": 30.5}, "Zn": {"Vzz_1e21_V_per_m2": 6.6, "asymmetry": 0.0, "Vzz_axis": "along c", "isotope": "67Zn", "quadrupole_coupling_size_MHz": 19.5, "highest_NQR_line_MHz": 5.84}}}, "structure": {"cell": {"a": 4.572, "c": 16.233}, "sites": [["Sr", "3a", 0, 0, 0], ["Mg", "3a", 0, 0, 0.4897], ["Pd", "3a", 0, 0, 0.8117], ["Zn", "3a", 0, 0, 0.1941]], "relaxed_in": "r²SCAN", "starting_structure": "a calculated one from the Alexandria database"}, "ground_state": {"method": "r²SCAN", "program": "our DFT code", "energy_above_hull_meV_per_atom": 27, "magnetic_order": "none"}, "notes_on_the_results": {"notes": ["At Sr, Mg and Pd, a coarser mesh of k-points may change the gradient by up to a quarter, or by 0.04 × 10²¹ V/m² where it is small."]}, "run_times": {"this_property": ["Our DFT code, r²SCAN single point with electric field gradients, 2 runs (4 atoms): 15 s (5,324 k-points) and 33 s (12,348 k-points) on 16 vCPUs (AMD EPYC)."]}}